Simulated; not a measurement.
{"formula": "ZrTiCo2", "space_group": "P4/mmm", "property": "relaxed structure and formation energy", "method": {"name": "r²SCAN", "program": "dft", "known_error": "On magnetic metals in our tests, it missed measured formation enthalpies by 0.08 eV per atom and volumes by 2% on average. Its competing phases and elements may have used any of our builds. Put on one zero, their energies agreed within 0.13 meV per atom in nine of ten, but about one magnetic run in fifty ended in another state."}, "notes": ["A learned potential took the relaxation's first steps, and DFT finished it. No distortion of lower symmetry was looked for, except any that an order of spins or orbitals brings, so the crystal may be unstable against one.", "The hull is built from a list of measured and predicted phases of these elements, in the same method. Most of those were relaxed by a learned potential and then loosely by DFT, which in a few left the potential's cell as it was.", "In our tests the cohesive energies of 22 transition metals missed by 0.4 eV per atom on average, and a compound carries its elements' errors in proportion.", "The states at the Fermi level are averaged over about 0.1 eV.", "The formation energy is relative to ω-Zr (lower in r²SCAN than its usual form), ω-Ti (lower in r²SCAN than its usual form) and ferromagnetic fcc Co (lower in r²SCAN than its usual form).", "r²SCAN puts the magnetic metals Cr, Fe and Co too low in energy beside many of their compounds, so one that has been made can seem unstable, most of all where that element is among its competing phases. In our tests, the formation energies of CoSb, Co₂P, Zr₂Co, HfCo₂, FeGe, FeSi and Cr₃Si lay about 0.1 to 0.2 eV per atom above measured ones, but those of Pt's alloys with Cr or Fe (CrPt₃, FePt, FePt₃ and Fe₃Pt) lay about as far below.", "r²SCAN can give a metal moments that are too large, or that the real one lacks, and can choose the wrong order."], "values": {"formation_energy_eV_per_atom": -0.33, "energy_above_hull_meV_per_atom": 33, "cohesive_energy_eV_per_atom": 5.29, "band_gap_eV": 0.0, "states_at_fermi_level_per_eV_per_atom": 0.57, "unenhanced_sommerfeld_coefficient_mJ_per_K2_per_mol_of_atoms": 1.35, "density_g_per_cm3": 7.16, "volume_Å3_per_atom": 14.9, "magnetic_order": "ferromagnetic", "kind_of_order_is_decided_in_this_method": true, "net_moment_μB_per_formula_unit": 1.92, "dimensions_of_bonding": 3, "is_polar": false, "nearest_neighbours_Å": {"Ti–Co": 2.61, "Zr–Co": 2.77}, "neighbours": {"Zr": "8 Co at 2.77 Å, 4 Zr at 3.08 Å and 2 Ti at 3.13 Å", "Ti": "8 Co at 2.61 Å, 4 Ti at 3.08 Å and 2 Zr at 3.13 Å", "Co": "4 Ti at 2.61 Å, 4 Zr at 2.77 Å and 5 Co (1 at 2.86 and 4 at 3.08 Å)"}, "lowest_mixture_of_other_formulas": [{"formula": "TiCo", "space_group": "Pm-3m", "share_of_atoms": 0.5, "formation_energy_eV_per_atom": -0.408, "structure_is_from": "the Materials Project"}, {"formula": "ZrCo", "space_group": "Pm-3m", "share_of_atoms": 0.5, "formation_energy_eV_per_atom": -0.318, "structure_is_from": "the Materials Project"}], "energy_above_that_mixture_meV_per_atom": 33}, "structure": {"cell": {"a": 3.083, "c": 6.27}, "sites": [["Zr", "1a", 0, 0, 0], ["Ti", "1b", 0, 0, 0.5], ["Co", "2h", 0.5, 0.5, 0.2723]], "relaxed_in": "r²SCAN", "before_relaxation": {"source": "a calculated one from the Alexandria database", "space_group": "P4/mmm", "cell": {"a": 2.98, "c": 6.563}, "sites": [["Zr", "1a", 0, 0, 0], ["Ti", "1b", 0, 0, 0.5], ["Co", "2h", 0.5, 0.5, 0.2854]]}}, "notes_on_the_results": {"notes": ["Another structure of this formula, one built by analogy with a form of HfZrCo₂, in space group Fm-3m, lies 7 meV per atom above the crystal."]}, "run_times": {"relaxation_and_ground_state": ["The learned potential PET-OMat, first guess at the structure, which DFT may not use (4 atoms): 7 s on 4 vCPUs (AMD EPYC).", "r²SCAN single point, 2 runs (4 atoms, spin-polarised): 7 s (144 k-points) and 13 s (810 k-points, light settings) on 4 vCPUs (AMD EPYC).", "r²SCAN relaxation, 2 runs (4 atoms, spin-polarised, 7 steps): 14 s (648 k-points) and 23 s (576 k-points) on 4 vCPUs (AMD EPYC).", "r²SCAN relaxation, 7 runs (spin-polarised): from 11 s (4 atoms, 3,600 k-points, 6 steps) to 70 s (8 atoms, 704 k-points, 4 steps) on 16 vCPUs, summing to 2.8 min.", "r²SCAN single point, 15 runs (light settings): from 5 s (4 atoms, 810 k-points) to 15 s (8 atoms, 400 k-points, spin-polarised) on 4 vCPUs, summing to 2.7 min.", "r²SCAN single point, 2 runs (8 atoms, spin-polarised): 10 s (704 k-points) and 15 s (1,800 k-points) on 16 vCPUs (AMD EPYC).", "r²SCAN single point with band energies (4 atoms, 3,600 k-points, bands at 325 k-points, spin-polarised): 12 s on 16 vCPUs (AMD EPYC).", "Together these used 70 vCPU-minutes."]}}